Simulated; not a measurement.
{"formula": "Al2GeSe", "space_group": "I-42d", "property": "electronic permittivity and Born charges", "method": {"name": "HSE06 perturbation theory, with the ions held, on the structure from r²SCAN", "program": "dft", "known_error": "In our tests of HSE06 on 19 crystals without moments, the electronic permittivity was typically 2% from the measured one, and at worst 35% too low."}, "notes": ["The indices and the reflectance, at normal incidence, hold well below the gap and above the vibrations, and the polarisability is by Clausius and Mossotti's relation. A single permittivity is a mean over directions, and the single index and the reflectance follow from the mean electronic permittivity. The principal indices are listed lowest first, and the birefringence is their spread.", "Tensors have x along a and y in the plane of a and b, and a Born tensor is that of the atom at its site's listed position, with a row for each direction of the field.", "The structure's stability wasn't tested in HSE06.", "The remaining notes are on the crystal's structure and ground state.", "The gap in r²SCAN is typically 20 to 30% too narrow, by our tests."], "values": {"electronic_permittivity": 9.04, "refractive_index": 3.01, "principal_refractive_indices": [2.99, 2.99, 3.039], "birefringence": 0.049, "reflectance_below_the_gap": 0.251, "electronic_polarisability_Å3_per_formula_unit": 16.5, "electronic_permittivity_tensor": [[8.94, 0, 0], [0, 8.94, 0], [0, 0, 9.24]], "born_charges_e": [{"site": "Al", "mean": 2.15, "tensor": [[2.19, 0, 0], [0, 2.12, -0.12], [0, 0.04, 2.14]]}, {"site": "Ge", "mean": -1.6, "tensor": [[-1.59, 0.02, 0], [-0.02, -1.59, 0], [0, 0, -1.64]]}, {"site": "Se", "mean": -2.69, "tensor": [[-2.72, -0.09, 0], [0.09, -2.72, 0], [0, 0, -2.64]]}]}, "structure": {"cell": {"a": 5.723, "c": 11.576}, "sites": [["Al", "8d", 0.2316, 0.25, 0.125], ["Ge", "4a", 0, 0, 0], ["Se", "4b", 0, 0, 0.5]], "relaxed_in": "r²SCAN", "starting_structure": "a calculated one from the Alexandria database"}, "ground_state": {"method": "r²SCAN", "program": "dft", "energy_above_hull_meV_per_atom": 13, "magnetic_order": "none"}, "run_times": {"this_property": ["HSE06 single point (8 atoms, 3×3×3 k-mesh): 9 s on 16 vCPUs (AMD EPYC).", "HSE06 DFPT permittivity and Born charges with their ground state (8 atoms, 3×3×3 k-mesh, 6×6×6 k-mesh for the field's response in a reduced basis, 3×3×3 k-mesh for the exact exchange in that response): 6.9 min on 16 vCPUs (AMD EPYC).", "Together these used 1.9 vCPU-hours."]}}